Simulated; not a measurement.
{"formula": "Ca2TiMoO6", "space_group": "P-1", "property": "electric field gradients and quadrupole couplings", "method": {"name": "r²SCAN+U (U = 1.4 eV on Ti and 2.7 eV on Mo)", "program": "dft", "known_error": "In our tests on 74 crystals, none a known magnet or with a U, 83 quadrupole couplings lay typically 10% from the measured ones, but small ones can be far off, and in four salts with nearly degenerate d orbitals Fe's Mössbauer splittings were mostly 1.6 to 3 times too large."}, "notes": ["The gradients are for atoms at rest. Vzz is the tensor's principal value of largest size. A coupling is the size of eQVzz/h, for the isotope's tabulated quadrupole moment Q (Stone, IAEA, INDC(NDS)-0833, 2021). A site's number counts its element's sites in the structure's order.", "The gradients are those of the magnetic state, whose order, uneven filling of the orbitals or slight distortion can give a site a gradient or an asymmetry that the structure's symmetry forbids. Where it makes a site's atoms differ, the largest is given. An NQR line leaves out the hyperfine field of that order, which would split it.", "The remaining notes are on the crystal's structure and ground state.", "The gap in r²SCAN+U may be too narrow, but a U on Mo or W can also open a gap in a crystal that is really a metal.", "r²SCAN+U can choose the wrong magnetic order, or give one to a crystal that really has none.", "With a U, an order of the d orbitals can distort a crystal far more than it really does."], "caution": "Some of these results are doubtful; see the notes after them.", "values": {"sites": {"Ca1": {"Vzz_1e21_V_per_m2": -2.22, "asymmetry": 0.48, "isotope": "43Ca", "quadrupole_coupling_size_MHz": 2.19, "highest_NQR_line_MHz": 0.459}, "Ca2": {"Vzz_1e21_V_per_m2": -2.13, "asymmetry": 0.52, "isotope": "43Ca", "quadrupole_coupling_size_MHz": 2.1, "highest_NQR_line_MHz": 0.437}, "Ti1": {"Vzz_1e21_V_per_m2": -2.79, "asymmetry": 0.7, "Vzz_axis": "towards a neighbouring O", "isotope": "49Ti", "quadrupole_coupling_size_MHz": 16.7, "highest_NQR_line_MHz": 3.39}, "Ti2": {"Vzz_1e21_V_per_m2": -2.52, "asymmetry": 0.72, "Vzz_axis": "towards a neighbouring O", "isotope": "49Ti", "quadrupole_coupling_size_MHz": 15.1, "highest_NQR_line_MHz": 3.05}, "Mo1": {"Vzz_1e21_V_per_m2": -9.64, "asymmetry": 0.1, "isotope": "95Mo", "quadrupole_coupling_size_MHz": 5.13, "highest_NQR_line_MHz": 1.54}, "Mo2": {"Vzz_1e21_V_per_m2": -10.0, "asymmetry": 0.14, "isotope": "95Mo", "quadrupole_coupling_size_MHz": 5.33, "highest_NQR_line_MHz": 1.59}, "O1": {"Vzz_1e21_V_per_m2": 2.37, "asymmetry": 0.17, "isotope": "17O", "quadrupole_coupling_size_MHz": 1.47, "highest_NQR_line_MHz": 0.438}, "O2": {"Vzz_1e21_V_per_m2": 3.74, "asymmetry": 0.48, "isotope": "17O", "quadrupole_coupling_size_MHz": 2.31, "highest_NQR_line_MHz": 0.666}, "O3": {"Vzz_1e21_V_per_m2": -3.57, "asymmetry": 0.87, "isotope": "17O", "quadrupole_coupling_size_MHz": 2.21, "highest_NQR_line_MHz": 0.596}, "O4": {"Vzz_1e21_V_per_m2": 3.67, "asymmetry": 0.49, "isotope": "17O", "quadrupole_coupling_size_MHz": 2.27, "highest_NQR_line_MHz": 0.654}, "O5": {"Vzz_1e21_V_per_m2": 3.4, "asymmetry": 0.85, "isotope": "17O", "quadrupole_coupling_size_MHz": 2.1, "highest_NQR_line_MHz": 0.57}, "O6": {"Vzz_1e21_V_per_m2": 2.89, "asymmetry": 0.25, "isotope": "17O", "quadrupole_coupling_size_MHz": 1.79, "highest_NQR_line_MHz": 0.531}}}, "structure": {"cell": {"a": 5.421, "b": 5.573, "c": 7.673, "alpha": 89.89, "beta": 89.73, "gamma": 89.98}, "sites": [["Ca", "2i", 0.0143, 0.5529, 0.251], ["Ca", "2i", 0.4884, 0.0449, 0.249], ["Ti", "1a", 0, 0, 0], ["Ti", "1b", 0, 0, 0.5], ["Mo", "1e", 0.5, 0.5, 0], ["Mo", "1h", 0.5, 0.5, 0.5], ["O", "2i", 0.0863, 0.0255, 0.7496], ["O", "2i", 0.1958, 0.285, 0.4516], ["O", "2i", 0.2018, 0.2928, 0.0446], ["O", "2i", 0.2873, 0.8026, 0.0458], ["O", "2i", 0.2937, 0.7947, 0.4545], ["O", "2i", 0.4135, 0.5241, 0.7501]], "relaxed_in": "r²SCAN+U (U = 1.4 eV on Ti and 2.7 eV on Mo)", "starting_structure": "a calculated one from the Open Quantum Materials Database"}, "ground_state": {"method": "r²SCAN+U", "program": "dft", "energy_above_hull_meV_per_atom": 5, "magnetic_order": "antiferromagnetic"}, "notes_on_the_results": {"notes": ["Where the asymmetry is near 1, Vzz's sign and axis say little.", "The remaining notes are on the crystal's structure and ground state.", "The crystal's structure is within 0.1 Å of space group P2_1/m.", "The crystal's relaxation began in space group P2_1/m with 20 atoms in the primitive cell, and didn't keep that symmetry.", "The electrons with a U may settle in several states, and this is the lowest that a search found in this cell."]}, "run_times": {"this_property": ["r²SCAN+U single point with electric field gradients (40 atoms, 90 k-points, spin-polarised): 81 s on 16 vCPUs (AMD EPYC)."]}}